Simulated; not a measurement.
{"fragment": "CH", "formula": "CH", "covered_by": "CHC*, 4 in the cell, or 4.0 a nm²", "face": "Rh(111)", "about": "Part of a network of reactions for the thermal atomic layer deposition of Rh on itself. The slab was cut from the crystal at rev-vdW-DF2's lattice (a = 3.811 Å), and is 6.6 Å thick, with its lowest 50% of atoms held. In rev-vdW-DF2's tests of this slab with Cl, CO and an adatom, a finer k-mesh than the energies' moved an energy of adsorption by up to 0.01 eV (0.6%), a wider cell (where the site was the same) by 0.04 eV (2.1%), and more held layers by 0.06 eV (3.0%), where the percentages are of those energies' mean size. The clean slab has no moment in rev-vdW-DF2, but r²SCAN+rVV10 has a magnetic state that is 3 meV an atom lower, which isn't used.", "method": "Plane-wave PAW DFT in our DFT code. rev-vdW-DF2 made the structures and vibrations, from starts that learned potentials proposed, and r²SCAN+rVV10, optB88-vdW and RPBE are single points on those structures. optB88-vdW is close kin to rev-vdW-DF2, so their agreement shows little. RPBE has no dispersion, so it binds large fragments too weakly, to the slab and to each other. A star marks what is adsorbed. Energies are electronic, with no zero-point energy unless they say so. PET-MAD ran with D3 dispersion. The slab is Rh64, with its lowest 32 atoms held, in a cell of 1.01 nm² by 22.5 Å, with a dipole correction. Its k-mesh is 2×2 shifted for structures and 3×3 shifted for energies, which are extrapolated from a Gaussian smearing of 0.2 eV. Each energy had a search for lower electronic states. rev-vdW-DF2's also tested for a magnet, and the other methods have spin only where it found one. In a bond or a structure the slab's atoms are marked (s) and the layer's (l), and z is from the slab's highest atom under the layer alone. Atoms count as bonded within 1.22 times the sum of their covalent radii plus 0.1 Å, and hollows of different stacking aren't told apart. Wavenumbers are with the slab held still, so by the reduced mass the stretch of a bond to one of its atoms is too low, by up to about half where that atom is much the lighter. The layer is held still too, so the stretch of a heavy atom's bond to one of its light atoms can be several times too low. The layer's copies are spectators, and whatever the equation names is added to them. Every structure has that same count, which stay whole on the slab but are arranged anew, and its energy is taken against the layer alone, as its own search arranged it, which needn't be the lowest way. What is added can squeeze the spectators into the rest of a small cell, which can cost more than on a wide face at this coverage. Only a metal atom that is added, bare or in a complex, may bond to spectators, and not if one of its ligands is their like. Any other bond to one counts as another species, and so as another step. Whether such a layer would form, or last at a process's temperature, isn't tested here.", "the_layer_alone_in_rev-vdW-DF2": {"copies_by_their_bonds": {"C to 2 Rh; C to 3 Rh": 2, "C to 3 Rh (×2)": 2}, "it_rebuilds_the_face": "It moves atoms of the slab by up to about 0.9 Å."}, "known_errors": ["Against 9 binding energies of H, O and small molecules on Ru, Rh and Ir, derived from measurements, the mean absolute error was 0.33 eV (29% of the mean size) in rev-vdW-DF2, 0.49 (43%) in r²SCAN+rVV10, 0.33 (29%) in optB88-vdW and 0.29 (25%) in RPBE. In rev-vdW-DF2, all of them were too strong. RPBE's error is mostly that of NH₃ and two alkanes, which it binds too weakly or not at all. In rev-vdW-DF2, 7 differences between them of over 0.2 eV (0.61 on average) were 25% off, and 100% had the right sign. So rev-vdW-DF2 missed our pass mark (0.2 eV and 25%, with differences under 50% off and 85% right in sign). Trends between faces are barely tested. No measured case had a halogen, a precursor or a large ligand, or was on Mo or a compound.", "That check is of clean faces. Among spectators only two values were checked, water's binding among O on Ru and CO's barrier to burning among O on Rh (with 0.44 of a layer, against the measured 0.5), and the mean absolute error was 0.18 eV (20% of the mean size) in rev-vdW-DF2, 0.33 (37%) in r²SCAN+rVV10, 0.18 (21%) in optB88-vdW and 0.27 (30%) in RPBE. These are too few for a pass.", "A lower arrangement may exist. A fragment that is no step's reactant has seldom had such a start.", "Of 161 random states and tops on covered faces, a search twice as long from another seed found one lower by over 0.1 eV for 29 (18%), by 1.12 eV at most, and only a higher one for 25. It found one for 1 of the 2 that had none.", "In 14 random cases with no spin in the narrower cells, VASP's r²SCAN+rVV10 gave the saddles' heights over their two ends within 0.008 eV of this program's on average (1.0% of their mean size), and 0.04 eV at worst."], "search": "The learned potential PET-MAD relaxed 56 starts, and then 32 changes to the lowest. Some were set aside, as a spectator broke up (1 start); it bonded to a spectator (1 start). Another learned potential relaxed the lowest again. DFT relaxed 3 of the proposed structures.", "reaction": "CH4(g) → CH* + 1.5 H2(g)", "its_energy_eV": {"covered": {"rev-vdW-DF2": 0.61, "r²SCAN+rVV10": 0.67, "optB88-vdW": 0.62, "RPBE": 1.0, "range": "0.39 eV, 54% of their mean size (0.06 eV without RPBE)", "signs": "agree"}, "clean": {"rev-vdW-DF2": 0.59, "r²SCAN+rVV10": 0.6, "optB88-vdW": 0.66, "RPBE": 1.02}}, "rise_from_the_clean_face_eV": {"rev-vdW-DF2": 0.01, "r²SCAN+rVV10": 0.07, "optB88-vdW": -0.04, "RPBE": -0.02, "range": "0.11 eV, of values near zero (0.11 eV without RPBE)", "signs": "differ"}, "in_rev-vdW-DF2": {"bonded": "C to 3 Rh", "bonded_on_the_clean_face": "C to 3 Rh", "bonds_to_the_slab_Å": {"C1–Rh(s)": [1.98, 1.98, 1.99]}, "own_bonds_Å": {"C1–H2": 1.1}, "bader_charge_e": -0.27, "bader_charges_e": {"C1": -0.33, "H2": 0.05}, "work_function_eV": {"the_layer_alone": 4.66, "with_it": 4.58}, "wavenumbers_cm-1": "419 426 633 808 818 2954", "to_the_nearest_spectators_Å": ["C1–C(l) 3.06", "C1–C(l) 3.10", "C1–C(l) 3.12"], "structure_Å": "C1 0.00 0.00 0.57; H2 -0.02 0.01 1.67; Rh(s) -1.35 -0.80 -0.64; Rh(s) 1.38 -0.81 -0.60; Rh(s) 0.01 1.58 -0.63; C(l) 0.47 3.01 0.85; C(l) -2.82 -1.25 0.84; C(l) 2.88 -1.17 0.86"}, "notes_on_the_results": {"doubts": ["CH*, with the layer, moves an atom of the slab by about 0.94 Å, so it doesn't simply lie on the face as that was cut."]}, "run_times": ["a search for a fragment's layers with the learned potential PET-MAD (97 atoms): 1,938 s on 16 vCPUs (AMD EPYC).", "anneals by molecular dynamics, and relaxations with a learned potential, and not DFT (76 atoms): 111 s on one shared H100.", "relaxations with a learned potential, and not DFT, 2 runs (76 to 78 atoms): 1 to 2 s each on one shared H100.", "rev-vdW-DF2 relaxation of a slab in our DFT code, 7 runs (76 to 78 atoms): 44 to 111 s each on 16 vCPUs (AMD EPYC).", "rev-vdW-DF2 single point on a slab in our DFT code, with a search for lower electronic states, 4 runs (76 to 78 atoms): 22 to 751 s each on 16 vCPUs (AMD EPYC, Intel Xeon).", "a search for a fragment's poses with the learned potential PET-MAD (66 atoms): 58 s on 16 vCPUs (AMD EPYC).", "a search for a fragment's poses among spectators with the learned potential PET-MAD (78 atoms): 138 s on 16 vCPUs (Intel Xeon).", "r²SCAN+rVV10 single point on a slab in our DFT code, with a search for lower electronic states, 2 runs (76 to 78 atoms): 105 to 230 s each on 16 vCPUs (AMD EPYC, Intel Xeon).", "optB88-vdW single point on a slab in our DFT code, with a search for lower electronic states, 2 runs (76 to 78 atoms): 50 to 76 s each on 16 vCPUs (AMD EPYC, Intel Xeon).", "RPBE single point on a slab in our DFT code, with a search for lower electronic states, 2 runs (76 to 78 atoms): 51 to 61 s each on 16 vCPUs (AMD EPYC, Intel Xeon).", "rev-vdW-DF2 force constants of an adsorbate by finite differences in our DFT code (78 atoms): 206 s on 16 vCPUs (Intel Xeon)."]}